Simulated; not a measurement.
{"material": "amorphous Si₀.₅Zr₀.₅O₁.₇₁N₀.₁₉ on 4H-SiC", "family": "amorphous insulators on GaN and silicon carbide", "design": {"channel": "4H-SiC", "host": "Zr", "guest": "Si", "share": 0.5, "nitrogen": 0.1}, "what": "one periodic stack of amorphous Si₀.₅Zr₀.₅O₁.₇₁N₀.₁₉ and 4H-SiC(0001), with two interfaces", "formula": "Zr18C120H24N8O72Si138", "method": "Quenched from the melt with the learned potential PET-MAD, and partly relaxed in r²SCAN with the channel's inner planes held. The barriers use this stack's line-up, HSE06 edges for the channel, and dielectric-dependent PBE0 edges for the vibrating glass. The channel is two mirrored halves, whose backs are capped with hydrogen and face each other across a gap.", "check_against_measurements": {"summary": "Barriers for holes were compared with 18 photoemission values from three groups, mostly of simple oxides on GaN. A change of insulator within one group's values was 0.63 eV off, against 1.03 eV for predicting no change, but among the metal oxides alone it was hardly better than predicting no change. Barriers for electrons failed the same check (1.6 eV off, no better than no change), and oxynitrides, the interface's own dipole and the other properties are unchecked.", "properties": {"barrier for holes": {"bar": "missed, with an error in a change of 0.63 eV, where 0.5 was allowed and predicting no change gives 1.03", "least_change_taken_as_resolved": "0.65 eV"}}, "failed": {"barrier for electrons": "an error in a change of 1.63 eV, against a bar of 0.50 and 1.60 for predicting no change"}}, "known_limit": "Against 12 measured cases on GaN and SiC, ten of this method's conduction edges were within about 0.8 eV, as often high as low. MgO's was about 3 eV too low, and that of an oxide of Al and Ti 1.5 eV too high. So a change in the barrier for electrons between insulators was no better than predicting none.", "caveats": ["By our own rule, a cell is partly crystallised if its cations' strongest Bragg peak is over half a perfect crystal's. Glassy ones have 0.15 to 0.4 of it, and some lie between.", "The hybrid's gaps of these glasses can miss those of real films by about 2 eV either way. Silica's is 9.9 eV against a measured 8.9 (Afanas'ev and Stesmans, 2000), and MgO's barriers on GaN are 2.3 eV for holes and 0.1 for electrons, against a measured 1.2 and 2.8 (Supardan and colleagues, 2019)."], "against_photoemission": "This very pair wasn't compared. In the check's SiO₂ on 4H-SiC, the insulator's conduction edge over the channel's valence edge is 0.13 eV above one group's measured value, and the barrier for holes is 0.88 eV above one group's measured value. Nitrogen moves the valence edge, and this design may miss by another amount.", "quench_ps": 13.8, "partly_crystallised": false, "strongest_bragg_peak_of_the_cations": 0.365, "barriers_ev": {"electrons": 1.11, "holes": 1.826}, "r2scan_gap_at_one_k_point_ev": 2.271, "largest_force_left_ev_angstrom": 0.112, "structure_from_learned_potential": {"lattice_angstrom": [[9.228, 5.328, 0.0], [-9.228, 5.328, 0.0], [0.0, 0.0, 46.199]], "sites_fractional": [["Si", 0.004, 0.505, 0.5942], ["Si", 0.1734, 0.8407, 0.5926], ["Si", 0.0023, 0.0089, 0.5935], ["Si", 0.1667, 0.3365, 0.5915], ["Si", 0.3368, 0.6784, 0.5915], ["Si", 0.3331, 0.1702, 0.5936], ["Si", 0.4921, 0.5069, 0.5941], ["Si", 0.6666, 0.8341, 0.5948], ["Si", 0.5047, 0.0084, 0.5901], ["Si", 0.6664, 0.3392, 0.5923], ["Si", 0.8403, 0.6728, 0.596], ["Si", 0.8329, 0.1706, 0.5914], ["C", 0.167, 0.6711, 0.5792], ["C", 0.3361, 0.0064, 0.5784], ["C", 0.1683, 0.1711, 0.5789], ["C", 0.3306, 0.5071, 0.5787], ["C", 0.5057, 0.8396, 0.5786], ["C", 0.4983, 0.3404, 0.5807], ["C", 0.6679, 0.6681, 0.5818], ["C", 0.8318, 0.0009, 0.58], ["C", 0.6688, 0.174, 0.5782], ["C", 0.837, 0.5055, 0.5807], ["C", 0.0041, 0.8403, 0.5811], ["C", 0.0007, 0.3375, 0.5794], ["Si", 0.1662, 0.667, 0.5385], ["Si", 0.3333, 0.0011, 0.5381], ["Si", 0.1669, 0.167, 0.5384], ["Si", 0.3329, 0.5012, 0.5382], ["Si", 0.5015, 0.8341, 0.5382], ["Si", 0.4994, 0.3348, 0.5392], ["Si", 0.667, 0.6667, 0.5397], ["Si", 0.8325, 0.9993, 0.5389], ["Si", 0.667, 0.1679, 0.5379], ["Si", 0.8343, 0.5014, 0.5393], ["Si", 0.0006, 0.8344, 0.5394], ["Si", 0.0002, 0.3344, 0.5385], ["C", 0.1667, 0.5, 0.5252], ["C", 0.3333, 0.8333, 0.5252], ["C", 0.1667, 1.0, 0.5252], ["C", 0.3333, 0.3333, 0.5252], ["C", 0.5, 0.6667, 0.5252], ["C", 0.5, 0.1667, 0.5252], ["C", 0.6667, 0.5, 0.5252], ["C", 0.8333, 0.8333, 0.5252], ["C", 0.6667, 1.0, 0.5252], ["C", 0.8333, 0.3333, 0.5252], ["C", 0.0, 0.6667, 0.5252], ["C", 0.0, 0.1667, 0.5252], ["Si", 0.1667, 0.5, 0.4842], ["Si", 0.3333, 0.8333, 0.4842], ["Si", 0.1667, 1.0, 0.4842], ["Si", 0.3333, 0.3333, 0.4842], ["Si", 0.5, 0.6667, 0.4842], ["Si", 0.5, 0.1667, 0.4842], ["Si", 0.6667, 0.5, 0.4842], ["Si", 0.8333, 0.8333, 0.4842], ["Si", 0.6667, 1.0, 0.4842], ["Si", 0.8333, 0.3333, 0.4842], ["Si", 0.0, 0.6667, 0.4842], ["Si", 0.0, 0.1667, 0.4842], ["C", 0.1667, 0.6667, 0.4705], ["C", 0.3333, 0.0, 0.4705], ["C", 0.1667, 0.1667, 0.4705], ["C", 0.3333, 0.5, 0.4705], ["C", 0.5, 0.8333, 0.4705], ["C", 0.5, 0.3333, 0.4705], ["C", 0.6667, 0.6667, 0.4705], ["C", 0.8333, 0.0, 0.4705], ["C", 0.6667, 0.1667, 0.4705], ["C", 0.8333, 0.5, 0.4705], ["C", 0.0, 0.8333, 0.4705], ["C", 0.0, 0.3333, 0.4705], ["Si", 0.1667, 0.6667, 0.4297], ["Si", 0.3333, 0.0, 0.4297], ["Si", 0.1667, 0.1667, 0.4297], ["Si", 0.3333, 0.5, 0.4297], ["Si", 0.5, 0.8333, 0.4297], ["Si", 0.5, 0.3333, 0.4297], ["Si", 0.6667, 0.6667, 0.4297], ["Si", 0.8333, 0.0, 0.4297], ["Si", 0.6667, 0.1667, 0.4297], ["Si", 0.8333, 0.5, 0.4297], ["Si", 0.0, 0.8333, 0.4297], ["Si", 0.0, 0.3333, 0.4297], ["C", 1.0, 0.5, 0.4162], ["C", 0.1667, 0.8333, 0.4162], ["C", 0.0, 0.0, 0.4162], ["C", 0.1667, 0.3333, 0.4162], ["C", 0.3333, 0.6667, 0.4162], ["C", 0.3333, 0.1667, 0.4162], ["C", 0.5, 0.5, 0.4162], ["C", 0.6667, 0.8333, 0.4162], ["C", 0.5, 1.0, 0.4162], ["C", 0.6667, 0.3333, 0.4162], ["C", 0.8333, 0.6667, 0.4162], ["C", 0.8333, 0.1667, 0.4162], ["Si", 1.0, 0.5, 0.3752], ["Si", 0.1667, 0.8333, 0.3752], ["Si", 0.0, 0.0, 0.3752], ["Si", 0.1667, 0.3333, 0.3752], ["Si", 0.3333, 0.6667, 0.3752], ["Si", 0.3333, 0.1667, 0.3752], ["Si", 0.5, 0.5, 0.3752], ["Si", 0.6667, 0.8333, 0.3752], ["Si", 0.5, 1.0, 0.3752], ["Si", 0.6667, 0.3333, 0.3752], ["Si", 0.8333, 0.6667, 0.3752], ["Si", 0.8333, 0.1667, 0.3752], ["C", 0.1667, 0.6667, 0.3615], ["C", 0.3333, 0.0, 0.3615], ["C", 0.1667, 0.1667, 0.3615], ["C", 0.3333, 0.5, 0.3615], ["C", 0.5, 0.8333, 0.3615], ["C", 0.5, 0.3333, 0.3615], ["C", 0.6667, 0.6667, 0.3615], ["C", 0.8333, 0.0, 0.3615], ["C", 0.6667, 0.1667, 0.3615], ["C", 0.8333, 0.5, 0.3615], ["C", 0.0, 0.8333, 0.3615], ["C", 0.0, 0.3333, 0.3615], ["H", 0.1667, 0.6667, 0.3384], ["H", 0.3333, 0.0, 0.3384], ["H", 0.1667, 0.1667, 0.3384], ["H", 0.3333, 0.5, 0.3384], ["H", 0.5, 0.8333, 0.3384], ["H", 0.5, 0.3333, 0.3384], ["H", 0.6667, 0.6667, 0.3384], ["H", 0.8333, 0.0, 0.3384], ["H", 0.6667, 0.1667, 0.3384], ["H", 0.8333, 0.5, 0.3384], ["H", 0.0, 0.8333, 0.3384], ["H", 0.0, 0.3333, 0.3384], ["Si", 0.9992, 0.5064, 0.9978], ["Si", 0.1686, 0.8361, 0.9999], ["Si", 0.9999, 0.0001, 0.0007], ["Si", 0.1643, 0.3325, 0.9995], ["Si", 0.3331, 0.6702, 0.9988], ["Si", 0.3305, 0.1682, 0.0003], ["Si", 0.5006, 0.5027, 0.0005], ["Si", 0.6663, 0.8303, 0.9996], ["Si", 0.4991, 0.9992, 0.0012], ["Si", 0.662, 0.333, 0.0012], ["Si", 0.8322, 0.6659, 0.9995], ["Si", 0.83, 0.1655, 0.9991], ["C", 0.167, 0.6688, 0.0132], ["C", 0.3333, 0.0024, 0.0134], ["C", 0.165, 0.1677, 0.0145], ["C", 0.3312, 0.501, 0.0122], ["C", 0.5009, 0.8331, 0.0134], ["C", 0.4961, 0.3341, 0.0138], ["C", 0.6671, 0.6669, 0.0146], ["C", 0.8321, 0.9995, 0.0127], ["C", 0.6654, 0.1665, 0.0141], ["C", 0.8317, 0.4997, 0.0133], ["C", 0.0003, 0.8332, 0.0132], ["C", 0.9983, 0.3358, 0.0115], ["Si", 0.1666, 0.6669, 0.0541], ["Si", 0.3331, 0.0004, 0.0545], ["Si", 0.1665, 0.167, 0.0548], ["Si", 0.3328, 0.5002, 0.054], ["Si", 0.5002, 0.833, 0.0544], ["Si", 0.4992, 0.3336, 0.0547], ["Si", 0.667, 0.6668, 0.0548], ["Si", 0.8329, 0.9998, 0.0542], ["Si", 0.6667, 0.1666, 0.0547], ["Si", 0.8334, 0.5002, 0.0542], ["Si", 1.0, 0.833, 0.0543], ["Si", 0.9996, 0.3341, 0.0536], ["C", 0.1667, 0.5, 0.068], ["C", 0.3333, 0.8333, 0.068], ["C", 0.1667, 1.0, 0.068], ["C", 0.3333, 0.3333, 0.068], ["C", 0.5, 0.6667, 0.068], ["C", 0.5, 0.1667, 0.068], ["C", 0.6667, 0.5, 0.068], ["C", 0.8333, 0.8333, 0.068], ["C", 0.6667, 1.0, 0.068], ["C", 0.8333, 0.3333, 0.068], ["C", 0.0, 0.6667, 0.068], ["C", 0.0, 0.1667, 0.068], ["Si", 0.1667, 0.5, 0.109], ["Si", 0.3333, 0.8333, 0.109], ["Si", 0.1667, 1.0, 0.109], ["Si", 0.3333, 0.3333, 0.109], ["Si", 0.5, 0.6667, 0.109], ["Si", 0.5, 0.1667, 0.109], ["Si", 0.6667, 0.5, 0.109], ["Si", 0.8333, 0.8333, 0.109], ["Si", 0.6667, 1.0, 0.109], ["Si", 0.8333, 0.3333, 0.109], ["Si", 0.0, 0.6667, 0.109], ["Si", 0.0, 0.1667, 0.109], ["C", 0.1667, 0.6667, 0.1227], ["C", 0.3333, 0.0, 0.1227], ["C", 0.1667, 0.1667, 0.1227], ["C", 0.3333, 0.5, 0.1227], ["C", 0.5, 0.8333, 0.1227], ["C", 0.5, 0.3333, 0.1227], ["C", 0.6667, 0.6667, 0.1227], ["C", 0.8333, 0.0, 0.1227], ["C", 0.6667, 0.1667, 0.1227], ["C", 0.8333, 0.5, 0.1227], ["C", 0.0, 0.8333, 0.1227], ["C", 0.0, 0.3333, 0.1227], ["Si", 0.1667, 0.6667, 0.1635], ["Si", 0.3333, 0.0, 0.1635], ["Si", 0.1667, 0.1667, 0.1635], ["Si", 0.3333, 0.5, 0.1635], ["Si", 0.5, 0.8333, 0.1635], ["Si", 0.5, 0.3333, 0.1635], ["Si", 0.6667, 0.6667, 0.1635], ["Si", 0.8333, 0.0, 0.1635], ["Si", 0.6667, 0.1667, 0.1635], ["Si", 0.8333, 0.5, 0.1635], ["Si", 0.0, 0.8333, 0.1635], ["Si", 0.0, 0.3333, 0.1635], ["C", 1.0, 0.5, 0.177], ["C", 0.1667, 0.8333, 0.177], ["C", 0.0, 0.0, 0.177], ["C", 0.1667, 0.3333, 0.177], ["C", 0.3333, 0.6667, 0.177], ["C", 0.3333, 0.1667, 0.177], ["C", 0.5, 0.5, 0.177], ["C", 0.6667, 0.8333, 0.177], ["C", 0.5, 1.0, 0.177], ["C", 0.6667, 0.3333, 0.177], ["C", 0.8333, 0.6667, 0.177], ["C", 0.8333, 0.1667, 0.177], ["Si", 1.0, 0.5, 0.218], ["Si", 0.1667, 0.8333, 0.218], ["Si", 0.0, 0.0, 0.218], ["Si", 0.1667, 0.3333, 0.218], ["Si", 0.3333, 0.6667, 0.218], ["Si", 0.3333, 0.1667, 0.218], ["Si", 0.5, 0.5, 0.218], ["Si", 0.6667, 0.8333, 0.218], ["Si", 0.5, 1.0, 0.218], ["Si", 0.6667, 0.3333, 0.218], ["Si", 0.8333, 0.6667, 0.218], ["Si", 0.8333, 0.1667, 0.218], ["C", 0.1667, 0.6667, 0.2317], ["C", 0.3333, 0.0, 0.2317], ["C", 0.1667, 0.1667, 0.2317], ["C", 0.3333, 0.5, 0.2317], ["C", 0.5, 0.8333, 0.2317], ["C", 0.5, 0.3333, 0.2317], ["C", 0.6667, 0.6667, 0.2317], ["C", 0.8333, 0.0, 0.2317], ["C", 0.6667, 0.1667, 0.2317], ["C", 0.8333, 0.5, 0.2317], ["C", 0.0, 0.8333, 0.2317], ["C", 0.0, 0.3333, 0.2317], ["H", 0.1667, 0.6667, 0.2548], ["H", 0.3333, 0.0, 0.2548], ["H", 0.1667, 0.1667, 0.2548], ["H", 0.3333, 0.5, 0.2548], ["H", 0.5, 0.8333, 0.2548], ["H", 0.5, 0.3333, 0.2548], ["H", 0.6667, 0.6667, 0.2548], ["H", 0.8333, 0.0, 0.2548], ["H", 0.6667, 0.1667, 0.2548], ["H", 0.8333, 0.5, 0.2548], ["H", 0.0, 0.8333, 0.2548], ["H", 0.0, 0.3333, 0.2548], ["Si", 0.3587, 0.8602, 0.6403], ["O", 0.788, 0.9373, 0.7363], ["O", 0.3685, 0.4716, 0.7675], ["O", 0.8444, 0.5234, 0.7582], ["Si", 0.8324, 0.395, 0.8861], ["O", 0.3428, 0.216, 0.7578], ["Zr", 0.5458, 0.4146, 0.6907], ["Zr", 0.166, 0.0991, 0.7908], ["Si", 0.3023, 0.4481, 0.6489], ["O", 0.5918, 0.4468, 0.7838], ["O", 0.0201, 0.0173, 0.9651], ["O", 0.0282, 0.9808, 0.7591], ["O", 0.4988, 0.0032, 0.6258], ["O", 0.3509, 0.3689, 0.6724], ["O", 0.1836, 0.7308, 0.9131], ["N", 0.0081, 0.9173, 0.8264], ["Zr", 0.9315, 0.7415, 0.6736], ["O", 0.2276, 0.8548, 0.7275], ["O", 0.9826, 0.3902, 0.8778], ["O", 0.4952, 0.9963, 0.9654], ["O", 0.6387, 0.3158, 0.9663], ["O", 0.6578, 0.8219, 0.6308], ["O", 0.1717, 0.3375, 0.6272], ["O", 0.8307, 0.1748, 0.6265], ["O", 0.0838, 0.1649, 0.6831], ["O", 0.0911, 0.6936, 0.8323], ["Si", 0.5462, 0.9368, 0.6919], ["O", 0.1946, 0.2542, 0.8622], ["Zr", 0.7547, 0.8037, 0.8232], ["O", 0.8143, 0.5363, 0.883], ["O", 0.3432, 0.7766, 0.8037], ["O", 0.5537, 0.7884, 0.6859], ["O", 0.1618, 0.3082, 0.9635], ["Zr", 0.2359, 0.1248, 0.6685], ["Zr", 0.7281, 0.0698, 0.7521], ["O", 0.1459, 0.1609, 0.9174], ["Si", 0.0173, 0.335, 0.7884], ["O", 0.4811, 0.7699, 0.9074], ["Zr", 0.4615, 0.1188, 0.8705], ["O", 0.3396, 0.6885, 0.9636], ["O", 0.3512, 0.7139, 0.6268], ["Si", 0.7826, 0.6723, 0.8897], ["N", 0.9158, 0.7608, 0.7193], ["Si", 0.8798, 0.8564, 0.7442], ["O", 0.3306, 0.483, 0.9016], ["O", 0.5397, 0.4532, 0.7304], ["O", 0.3884, 0.4764, 0.8356], ["Si", 0.1597, 0.6764, 0.801], ["O", 0.8055, 0.3468, 0.919], ["O", 0.3263, 0.164, 0.6286], ["Si", 0.4535, 0.9603, 0.8021], ["Si", 0.7592, 0.5741, 0.779], ["Si", 0.3541, 0.318, 0.8461], ["N", 0.0835, 0.7597, 0.7817], ["Si", 0.161, 0.1606, 0.9521], ["O", 0.0031, 0.5362, 0.963], ["Zr", 0.0567, 0.988, 0.8764], ["O", 0.8314, 0.8844, 0.6732], ["O", 0.0156, 0.5097, 0.6299], ["N", 0.9459, 0.8066, 0.9011], ["N", 0.5557, 0.0202, 0.7237], ["O", 0.9134, 0.2923, 0.8168], ["Si", 0.6706, 0.6607, 0.9517], ["O", 0.4509, 0.5205, 0.6285], ["Zr", 0.7331, 0.2553, 0.6588], ["Zr", 0.3709, 0.5776, 0.8017], ["O", 0.3978, 0.1752, 0.6976], ["Zr", 0.1192, 0.3142, 0.8945], ["O", 0.3946, 0.8955, 0.6741], ["O", 0.5726, 0.7283, 0.8026], ["O", 0.6636, 0.3295, 0.6273], ["O", 0.7793, 0.7349, 0.7695], ["O", 0.0282, 0.6074, 0.6841], ["Zr", 0.0308, 0.6812, 0.7379], ["O", 0.5206, 0.5226, 0.9651], ["N", 0.6398, 0.6315, 0.9145], ["O", 0.3731, 0.0163, 0.7803], ["O", 0.2231, 0.5236, 0.6664], ["O", 0.7174, 0.7075, 0.8612], ["N", 0.8252, 0.6686, 0.9621], ["O", 0.4704, 0.311, 0.8676], ["O", 0.6063, 0.0019, 0.7865], ["Zr", 0.8345, 0.1716, 0.8503], ["O", 0.2091, 0.8469, 0.6278], ["Zr", 0.0146, 0.6994, 0.9375], ["O", 0.8103, 0.1555, 0.9638], ["Si", 0.4565, 0.3899, 0.7608], ["O", 0.3081, 0.1666, 0.9645], ["O", 0.9047, 0.2624, 0.7608], ["Zr", 0.377, 0.0444, 0.7357], ["O", 0.6949, 0.0583, 0.6745], ["O", 0.5076, 0.0556, 0.9098], ["O", 0.0052, 0.0339, 0.6283], ["O", 0.1132, 0.916, 0.6727], ["O", 0.6573, 0.6178, 0.6719], ["Si", 0.6641, 0.7698, 0.6644], ["Si", 0.0582, 0.4982, 0.664], ["O", 0.1761, 0.8416, 0.9638], ["Zr", 0.6624, 0.1806, 0.9422], ["O", 0.2498, 0.0143, 0.8759], ["Si", 0.4814, 0.623, 0.9068], ["O", 0.8275, 0.6322, 0.8123], ["O", 0.3246, 0.2064, 0.8201], ["O", 0.7548, 0.9796, 0.8347], ["O", 0.4812, 0.0247, 0.8345], ["O", 0.9434, 0.1195, 0.8803], ["O", 0.7054, 0.375, 0.6865], ["N", 0.1421, 0.5182, 0.7899], ["O", 0.1027, 0.242, 0.7921], ["Si", 0.0046, 0.7631, 0.8146], ["O", 0.942, 0.3287, 0.6723], ["Zr", 0.9159, 0.0962, 0.6599], ["Zr", 0.3662, 0.8343, 0.9331], ["O", 0.6649, 0.8054, 0.9639], ["O", 0.7106, 0.2558, 0.8667], ["O", 0.8646, 0.6847, 0.6307]]}, "structure_after_r2scan": {"lattice_angstrom": [[9.228, 5.328, 0.0], [-9.228, 5.328, 0.0], [0.0, 0.0, 46.199]], "sites_fractional": [["Si", 0.0037, 0.5003, 0.5942], ["Si", 0.1738, 0.8368, 0.5929], ["Si", 0.0034, 0.0041, 0.5935], ["Si", 0.1669, 0.332, 0.5914], ["Si", 0.3363, 0.6738, 0.5917], ["Si", 0.3334, 0.1661, 0.5936], ["Si", 0.492, 0.5023, 0.5944], ["Si", 0.6673, 0.8294, 0.5949], ["Si", 0.505, 0.0049, 0.5906], ["Si", 0.6668, 0.3357, 0.5927], ["Si", 0.8404, 0.6683, 0.5958], ["Si", 0.8332, 0.1653, 0.5913], ["C", 0.1667, 0.6674, 0.5794], ["C", 0.3367, 0.0028, 0.5786], ["C", 0.1686, 0.1673, 0.5789], ["C", 0.3308, 0.5034, 0.5789], ["C", 0.5059, 0.8364, 0.5791], ["C", 0.4987, 0.337, 0.5809], ["C", 0.6676, 0.664, 0.5818], ["C", 0.8327, 0.9967, 0.58], ["C", 0.669, 0.1703, 0.5785], ["C", 0.837, 0.5016, 0.5807], ["C", 0.0046, 0.8365, 0.581], ["C", 0.0007, 0.3334, 0.5795], ["Si", 0.1661, 0.6664, 0.5386], ["Si", 0.3334, 0.0005, 0.5383], ["Si", 0.1669, 0.1663, 0.5385], ["Si", 0.3328, 0.5007, 0.5383], ["Si", 0.5017, 0.8337, 0.5384], ["Si", 0.4995, 0.3343, 0.5392], ["Si", 0.6668, 0.6658, 0.5397], ["Si", 0.8327, 0.9985, 0.5389], ["Si", 0.6669, 0.1672, 0.5381], ["Si", 0.8343, 0.5006, 0.5393], ["Si", 0.001, 0.8339, 0.5394], ["Si", 0.0001, 0.3337, 0.5385], ["C", 0.1667, 0.5, 0.5252], ["C", 0.3333, 0.8333, 0.5252], ["C", 0.1667, 1.0, 0.5252], ["C", 0.3333, 0.3333, 0.5252], ["C", 0.5, 0.6667, 0.5252], ["C", 0.5, 0.1667, 0.5252], ["C", 0.6667, 0.5, 0.5252], ["C", 0.8333, 0.8333, 0.5252], ["C", 0.6667, 1.0, 0.5252], ["C", 0.8333, 0.3333, 0.5252], ["C", 0.0, 0.6667, 0.5252], ["C", 0.0, 0.1667, 0.5252], ["Si", 0.1667, 0.5, 0.4842], ["Si", 0.3333, 0.8333, 0.4842], ["Si", 0.1667, 1.0, 0.4842], ["Si", 0.3333, 0.3333, 0.4842], ["Si", 0.5, 0.6667, 0.4842], ["Si", 0.5, 0.1667, 0.4842], ["Si", 0.6667, 0.5, 0.4842], ["Si", 0.8333, 0.8333, 0.4842], ["Si", 0.6667, 1.0, 0.4842], ["Si", 0.8333, 0.3333, 0.4842], ["Si", 0.0, 0.6667, 0.4842], ["Si", 0.0, 0.1667, 0.4842], ["C", 0.1667, 0.6667, 0.4705], ["C", 0.3333, 0.0, 0.4705], ["C", 0.1667, 0.1667, 0.4705], ["C", 0.3333, 0.5, 0.4705], ["C", 0.5, 0.8333, 0.4705], ["C", 0.5, 0.3333, 0.4705], ["C", 0.6667, 0.6667, 0.4705], ["C", 0.8333, 0.0, 0.4705], ["C", 0.6667, 0.1667, 0.4705], ["C", 0.8333, 0.5, 0.4705], ["C", 0.0, 0.8333, 0.4705], ["C", 0.0, 0.3333, 0.4705], ["Si", 0.1667, 0.6667, 0.4297], ["Si", 0.3333, 0.0, 0.4297], ["Si", 0.1667, 0.1667, 0.4297], ["Si", 0.3333, 0.5, 0.4297], ["Si", 0.5, 0.8333, 0.4297], ["Si", 0.5, 0.3333, 0.4297], ["Si", 0.6667, 0.6667, 0.4297], ["Si", 0.8333, 0.0, 0.4297], ["Si", 0.6667, 0.1667, 0.4297], ["Si", 0.8333, 0.5, 0.4297], ["Si", 0.0, 0.8333, 0.4297], ["Si", 0.0, 0.3333, 0.4297], ["C", 1.0, 0.5, 0.4162], ["C", 0.1667, 0.8333, 0.4162], ["C", 0.0, 0.0, 0.4162], ["C", 0.1667, 0.3333, 0.4162], ["C", 0.3333, 0.6667, 0.4162], ["C", 0.3333, 0.1667, 0.4162], ["C", 0.5, 0.5, 0.4162], ["C", 0.6667, 0.8333, 0.4162], ["C", 0.5, 1.0, 0.4162], ["C", 0.6667, 0.3333, 0.4162], ["C", 0.8333, 0.6667, 0.4162], ["C", 0.8333, 0.1667, 0.4162], ["Si", 1.0, 0.5, 0.3752], ["Si", 0.1667, 0.8333, 0.3752], ["Si", 0.0, 0.0, 0.3752], ["Si", 0.1667, 0.3333, 0.3752], ["Si", 0.3333, 0.6667, 0.3752], ["Si", 0.3333, 0.1667, 0.3752], ["Si", 0.5, 0.5, 0.3752], ["Si", 0.6667, 0.8333, 0.3752], ["Si", 0.5, 1.0, 0.3752], ["Si", 0.6667, 0.3333, 0.3752], ["Si", 0.8333, 0.6667, 0.3752], ["Si", 0.8333, 0.1667, 0.3752], ["C", 0.1667, 0.6667, 0.3615], ["C", 0.3333, 0.0, 0.3615], ["C", 0.1667, 0.1667, 0.3615], ["C", 0.3333, 0.5, 0.3615], ["C", 0.5, 0.8333, 0.3615], ["C", 0.5, 0.3333, 0.3615], ["C", 0.6667, 0.6667, 0.3615], ["C", 0.8333, 0.0, 0.3615], ["C", 0.6667, 0.1667, 0.3615], ["C", 0.8333, 0.5, 0.3615], ["C", 0.0, 0.8333, 0.3615], ["C", 0.0, 0.3333, 0.3615], ["H", 0.1667, 0.6667, 0.3384], ["H", 0.3333, 0.0, 0.3384], ["H", 0.1667, 0.1667, 0.3384], ["H", 0.3333, 0.5, 0.3384], ["H", 0.5, 0.8333, 0.3384], ["H", 0.5, 0.3333, 0.3384], ["H", 0.6667, 0.6667, 0.3384], ["H", 0.8333, 0.0, 0.3384], ["H", 0.6667, 0.1667, 0.3384], ["H", 0.8333, 0.5, 0.3384], ["H", 0.0, 0.8333, 0.3384], ["H", 0.0, 0.3333, 0.3384], ["Si", 0.9976, 0.5019, 0.9985], ["Si", 0.1664, 0.8327, 0.9999], ["Si", 0.9995, 0.9989, 0.0008], ["Si", 0.1642, 0.3309, 0.0004], ["Si", 0.3319, 0.6665, 0.9994], ["Si", 0.3298, 0.1659, 0.0006], ["Si", 0.4999, 0.5003, 0.0005], ["Si", 0.6654, 0.8271, 0.9992], ["Si", 0.4971, 0.9956, 0.0012], ["Si", 0.6614, 0.3301, 0.0009], ["Si", 0.8313, 0.6636, 0.9995], ["Si", 0.8286, 0.1628, 0.9994], ["C", 0.1655, 0.666, 0.0134], ["C", 0.3318, 0.9996, 0.0134], ["C", 0.1646, 0.1656, 0.015], ["C", 0.3313, 0.499, 0.0127], ["C", 0.5004, 0.8307, 0.0134], ["C", 0.4961, 0.3321, 0.0137], ["C", 0.6662, 0.6647, 0.0145], ["C", 0.8309, 0.9969, 0.0126], ["C", 0.6638, 0.1639, 0.0141], ["C", 0.8305, 0.4972, 0.0133], ["C", 0.9991, 0.8315, 0.0132], ["C", 0.9973, 0.3329, 0.012], ["Si", 0.1663, 0.6664, 0.0541], ["Si", 0.3328, 0.9998, 0.0544], ["Si", 0.1664, 0.1665, 0.055], ["Si", 0.333, 0.4999, 0.0541], ["Si", 0.5004, 0.8327, 0.0543], ["Si", 0.4991, 0.3332, 0.0545], ["Si", 0.6669, 0.6664, 0.0547], ["Si", 0.8325, 0.9991, 0.054], ["Si", 0.6663, 0.1661, 0.0546], ["Si", 0.8329, 0.4996, 0.0541], ["Si", 0.9998, 0.8327, 0.0542], ["Si", 0.9993, 0.3335, 0.0537], ["C", 0.1667, 0.5, 0.068], ["C", 0.3333, 0.8333, 0.068], ["C", 0.1667, 1.0, 0.068], ["C", 0.3333, 0.3333, 0.068], ["C", 0.5, 0.6667, 0.068], ["C", 0.5, 0.1667, 0.068], ["C", 0.6667, 0.5, 0.068], ["C", 0.8333, 0.8333, 0.068], ["C", 0.6667, 1.0, 0.068], ["C", 0.8333, 0.3333, 0.068], ["C", 0.0, 0.6667, 0.068], ["C", 0.0, 0.1667, 0.068], ["Si", 0.1667, 0.5, 0.109], ["Si", 0.3333, 0.8333, 0.109], ["Si", 0.1667, 1.0, 0.109], ["Si", 0.3333, 0.3333, 0.109], ["Si", 0.5, 0.6667, 0.109], ["Si", 0.5, 0.1667, 0.109], ["Si", 0.6667, 0.5, 0.109], ["Si", 0.8333, 0.8333, 0.109], ["Si", 0.6667, 1.0, 0.109], ["Si", 0.8333, 0.3333, 0.109], ["Si", 0.0, 0.6667, 0.109], ["Si", 0.0, 0.1667, 0.109], ["C", 0.1667, 0.6667, 0.1227], ["C", 0.3333, 0.0, 0.1227], ["C", 0.1667, 0.1667, 0.1227], ["C", 0.3333, 0.5, 0.1227], ["C", 0.5, 0.8333, 0.1227], ["C", 0.5, 0.3333, 0.1227], ["C", 0.6667, 0.6667, 0.1227], ["C", 0.8333, 0.0, 0.1227], ["C", 0.6667, 0.1667, 0.1227], ["C", 0.8333, 0.5, 0.1227], ["C", 0.0, 0.8333, 0.1227], ["C", 0.0, 0.3333, 0.1227], ["Si", 0.1667, 0.6667, 0.1635], ["Si", 0.3333, 0.0, 0.1635], ["Si", 0.1667, 0.1667, 0.1635], ["Si", 0.3333, 0.5, 0.1635], ["Si", 0.5, 0.8333, 0.1635], ["Si", 0.5, 0.3333, 0.1635], ["Si", 0.6667, 0.6667, 0.1635], ["Si", 0.8333, 0.0, 0.1635], ["Si", 0.6667, 0.1667, 0.1635], ["Si", 0.8333, 0.5, 0.1635], ["Si", 0.0, 0.8333, 0.1635], ["Si", 0.0, 0.3333, 0.1635], ["C", 1.0, 0.5, 0.177], ["C", 0.1667, 0.8333, 0.177], ["C", 0.0, 0.0, 0.177], ["C", 0.1667, 0.3333, 0.177], ["C", 0.3333, 0.6667, 0.177], ["C", 0.3333, 0.1667, 0.177], ["C", 0.5, 0.5, 0.177], ["C", 0.6667, 0.8333, 0.177], ["C", 0.5, 1.0, 0.177], ["C", 0.6667, 0.3333, 0.177], ["C", 0.8333, 0.6667, 0.177], ["C", 0.8333, 0.1667, 0.177], ["Si", 1.0, 0.5, 0.218], ["Si", 0.1667, 0.8333, 0.218], ["Si", 0.0, 0.0, 0.218], ["Si", 0.1667, 0.3333, 0.218], ["Si", 0.3333, 0.6667, 0.218], ["Si", 0.3333, 0.1667, 0.218], ["Si", 0.5, 0.5, 0.218], ["Si", 0.6667, 0.8333, 0.218], ["Si", 0.5, 1.0, 0.218], ["Si", 0.6667, 0.3333, 0.218], ["Si", 0.8333, 0.6667, 0.218], ["Si", 0.8333, 0.1667, 0.218], ["C", 0.1667, 0.6667, 0.2317], ["C", 0.3333, 0.0, 0.2317], ["C", 0.1667, 0.1667, 0.2317], ["C", 0.3333, 0.5, 0.2317], ["C", 0.5, 0.8333, 0.2317], ["C", 0.5, 0.3333, 0.2317], ["C", 0.6667, 0.6667, 0.2317], ["C", 0.8333, 0.0, 0.2317], ["C", 0.6667, 0.1667, 0.2317], ["C", 0.8333, 0.5, 0.2317], ["C", 0.0, 0.8333, 0.2317], ["C", 0.0, 0.3333, 0.2317], ["H", 0.1667, 0.6667, 0.2548], ["H", 0.3333, 0.0, 0.2548], ["H", 0.1667, 0.1667, 0.2548], ["H", 0.3333, 0.5, 0.2548], ["H", 0.5, 0.8333, 0.2548], ["H", 0.5, 0.3333, 0.2548], ["H", 0.6667, 0.6667, 0.2548], ["H", 0.8333, 0.0, 0.2548], ["H", 0.6667, 0.1667, 0.2548], ["H", 0.8333, 0.5, 0.2548], ["H", 0.0, 0.8333, 0.2548], ["H", 0.0, 0.3333, 0.2548], ["Si", 0.3589, 0.8528, 0.6406], ["O", 0.774, 0.8885, 0.7394], ["O", 0.3706, 0.4342, 0.7646], ["O", 0.8367, 0.4751, 0.7565], ["Si", 0.8188, 0.3591, 0.8828], ["O", 0.3466, 0.1779, 0.7568], ["Zr", 0.5423, 0.3875, 0.6894], ["Zr", 0.1732, 0.0477, 0.7908], ["Si", 0.3009, 0.4352, 0.6493], ["O", 0.5876, 0.4021, 0.7834], ["O", 0.0206, 0.0185, 0.9654], ["O", 0.0237, 0.9354, 0.7597], ["O", 0.5006, 0.9999, 0.6268], ["O", 0.3463, 0.3517, 0.6723], ["O", 0.1809, 0.7162, 0.9137], ["N", 0.0092, 0.8655, 0.825], ["Zr", 0.9276, 0.7223, 0.6735], ["O", 0.2169, 0.8162, 0.727], ["O", 0.9688, 0.3521, 0.8757], ["O", 0.4916, 0.9885, 0.9655], ["O", 0.6413, 0.3116, 0.9659], ["O", 0.6628, 0.8145, 0.6311], ["O", 0.1717, 0.3282, 0.6271], ["O", 0.8262, 0.1582, 0.6264], ["O", 0.0757, 0.146, 0.6833], ["O", 0.0886, 0.6399, 0.8308], ["Si", 0.5432, 0.9103, 0.6921], ["O", 0.1917, 0.2184, 0.8591], ["Zr", 0.751, 0.7583, 0.8198], ["O", 0.7955, 0.498, 0.8791], ["O", 0.3355, 0.7311, 0.8011], ["O", 0.5476, 0.7616, 0.6852], ["O", 0.1636, 0.3089, 0.9649], ["Zr", 0.2263, 0.1056, 0.6676], ["Zr", 0.7202, 0.028, 0.754], ["O", 0.1484, 0.165, 0.9183], ["Si", 0.0244, 0.2847, 0.7886], ["O", 0.4736, 0.7466, 0.9081], ["Zr", 0.4488, 0.0804, 0.8698], ["O", 0.3358, 0.679, 0.9643], ["O", 0.351, 0.7073, 0.6272], ["Si", 0.7719, 0.6374, 0.8877], ["N", 0.9045, 0.7208, 0.7193], ["Si", 0.8731, 0.8139, 0.7453], ["O", 0.3297, 0.4644, 0.8958], ["O", 0.548, 0.4184, 0.7296], ["O", 0.3961, 0.4358, 0.8321], ["Si", 0.1532, 0.6233, 0.799], ["O", 0.7949, 0.323, 0.9165], ["O", 0.327, 0.1569, 0.6286], ["Si", 0.4325, 0.9147, 0.8018], ["Si", 0.757, 0.5251, 0.7788], ["Si", 0.3535, 0.279, 0.845], ["N", 0.0717, 0.7011, 0.7802], ["Si", 0.1619, 0.1631, 0.9528], ["O", 0.9973, 0.5241, 0.9635], ["Zr", 0.0429, 0.9445, 0.8716], ["O", 0.8282, 0.8639, 0.6741], ["O", 0.0163, 0.5011, 0.6298], ["N", 0.9374, 0.7709, 0.8985], ["N", 0.5479, 0.9832, 0.7248], ["O", 0.9258, 0.2515, 0.8175], ["Si", 0.6701, 0.6547, 0.9509], ["O", 0.4506, 0.5126, 0.6291], ["Zr", 0.7183, 0.2255, 0.6572], ["Zr", 0.3722, 0.5373, 0.7991], ["O", 0.3887, 0.1478, 0.6962], ["Zr", 0.1197, 0.2899, 0.8903], ["O", 0.3941, 0.8792, 0.6746], ["O", 0.57, 0.6973, 0.7998], ["O", 0.6647, 0.3248, 0.6278], ["O", 0.7784, 0.6888, 0.7707], ["O", 0.02, 0.582, 0.6846], ["Zr", 0.0205, 0.6365, 0.7354], ["O", 0.5203, 0.5187, 0.965], ["N", 0.6366, 0.6136, 0.9137], ["O", 0.3446, 0.9669, 0.7805], ["O", 0.2175, 0.5066, 0.6669], ["O", 0.7068, 0.6755, 0.8592], ["N", 0.8253, 0.6652, 0.9621], ["O", 0.4663, 0.2762, 0.868], ["O", 0.5915, 0.9739, 0.7871], ["Zr", 0.8246, 0.1255, 0.8491], ["O", 0.2112, 0.844, 0.6282], ["Zr", 0.0109, 0.6845, 0.9378], ["O", 0.8065, 0.1518, 0.9642], ["Si", 0.4581, 0.3514, 0.7592], ["O", 0.3076, 0.1651, 0.9649], ["O", 0.9063, 0.2108, 0.7619], ["Zr", 0.3674, 0.007, 0.734], ["O", 0.6918, 0.0349, 0.6755], ["O", 0.4998, 0.0326, 0.9097], ["O", 0.0081, 0.0223, 0.6288], ["O", 0.109, 0.8974, 0.6746], ["O", 0.6561, 0.5964, 0.6715], ["Si", 0.6623, 0.7484, 0.6639], ["Si", 0.0508, 0.4763, 0.6635], ["O", 0.1694, 0.8326, 0.9638], ["Zr", 0.6566, 0.1698, 0.9422], ["O", 0.2386, 0.9843, 0.8771], ["Si", 0.4774, 0.6021, 0.9046], ["O", 0.8226, 0.5788, 0.8122], ["O", 0.327, 0.1566, 0.8211], ["O", 0.7748, 0.9465, 0.8288], ["O", 0.4557, 0.9671, 0.835], ["O", 0.9413, 0.0827, 0.8777], ["O", 0.6977, 0.3415, 0.6866], ["N", 0.1442, 0.4683, 0.7889], ["O", 0.1132, 0.1961, 0.7921], ["Si", 0.0002, 0.7084, 0.8137], ["O", 0.9323, 0.3071, 0.671], ["Zr", 0.9089, 0.0759, 0.6599], ["Zr", 0.364, 0.8208, 0.9333], ["O", 0.6645, 0.7998, 0.9635], ["O", 0.6992, 0.2139, 0.8643], ["O", 0.864, 0.6768, 0.6305]]}, "definitions": "The barrier for holes is the channel's valence edge less the insulator's, and that for electrons is the insulator's conduction edge less the channel's. By our own rule, the glass's valence edge passes over one filled level for every 20 anions, which in oxides usually puts it 0.2 to 0.7 eV under the highest, and with nitrogen can put it further. Its conduction edge passes over up to as many empty levels that are spread over fewer than ten atoms.", "run_times": ["r²SCAN and HSE06 on the channel's crystal (8 atoms): 8 s on 16 vCPUs (Intel Xeon).", "melt, quench and vibrations of the glass with PET-MAD, 6 runs (110 atoms): 989 to 2,189 s each on 4 vCPUs (AMD EPYC, Intel Xeon).", "r²SCAN relaxation of the glass in the DFT code, 6 runs (110 atoms): 156 to 483 s each on 16 vCPUs (AMD EPYC).", "levels of the glass in the DFT code, once with HSE06 and twice with dielectric-dependent PBE0, 6 runs (110 atoms): 229 to 581 s each on 16 vCPUs (AMD EPYC, Intel Xeon).", "melt and quench of the insulator on the channel with PET-MAD, 10 runs (284 atoms): 714 to 1,800 s each on 16 vCPUs (AMD EPYC, Intel Xeon).", "r²SCAN relaxation of the stack in the DFT code, 10 runs (380 atoms): 240 to 315 s each on 16 vCPUs (AMD EPYC)."]}